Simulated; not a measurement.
{"material": "amorphous Hf₀.₇La₀.₃O₁.₅₉N₀.₁₈ on 4H-SiC", "family": "amorphous insulators on GaN and silicon carbide", "design": {"channel": "4H-SiC", "host": "Hf", "guest": "La", "share": 0.3, "nitrogen": 0.1}, "what": "one cell of amorphous Hf₀.₇La₀.₃O₁.₅₉N₀.₁₈", "formula": "Hf24La10N6O54", "method": "Quenched from the melt with the learned potential PET-MAD, which also gave the vibrations, and relaxed with its cell in r²SCAN (our DFT code). The gap with vibrations is from one snapshot, so its difference from the gap at rest is noisy. A gap is at Γ. It passes over one filled level for every 20 anions, and up to as many empty ones that are spread over fewer than ten atoms. The optical permittivity is from r²SCAN in VASP.", "check_against_measurements": {"summary": "Barriers for holes were compared with 18 photoemission values from three groups, mostly of simple oxides on GaN. A change of insulator within one group's values was 0.63 eV off, against 1.03 eV for predicting no change, but among the metal oxides alone it was hardly better than predicting no change. Barriers for electrons failed the same check (1.6 eV off, no better than no change), and oxynitrides, the interface's own dipole and the other properties are unchecked.", "properties": {"barrier for holes": {"bar": "missed, with an error in a change of 0.63 eV, where 0.5 was allowed and predicting no change gives 1.03", "least_change_taken_as_resolved": "0.65 eV"}}, "failed": {"barrier for electrons": "an error in a change of 1.63 eV, against a bar of 0.50 and 1.60 for predicting no change"}}, "known_limit": "Against 12 measured cases on GaN and SiC, ten of this method's conduction edges were within about 0.8 eV, as often high as low. MgO's was about 3 eV too low, and that of an oxide of Al and Ti 1.5 eV too high. So a change in the barrier for electrons between insulators was no better than predicting none.", "caveats": ["By our own rule, a cell is partly crystallised if its cations' strongest Bragg peak is over half a perfect crystal's. Glassy ones have 0.15 to 0.4 of it, and some lie between.", "The hybrid's gaps of these glasses can miss those of real films by about 2 eV either way. Silica's is 9.9 eV against a measured 8.9 (Afanas'ev and Stesmans, 2000), and MgO's barriers on GaN are 2.3 eV for holes and 0.1 for electrons, against a measured 1.2 and 2.8 (Supardan and colleagues, 2019)."], "quench_ps": 13.8, "partly_crystallised": false, "density_g_cm3": 8.399, "optical_permittivity_zz": 4.445, "gap_ev": {"r2scan": 3.872, "hse06": 4.812, "dielectric_dependent_pbe0": 5.348, "dielectric_dependent_pbe0_with_vibrations": 5.293}, "cations": {"Hf": {"anions_around": 6.083, "median_bond_angstrom": 2.107}, "La": {"anions_around": 7.5, "median_bond_angstrom": 2.503}}, "largest_force_left_ev_angstrom": 0.053, "structure_from_learned_potential": {"lattice_angstrom": [[10.924, 0.0, 0.0], [0.0, 10.924, 0.0], [0.0, 0.0, 10.924]], "sites_fractional": [["O", 0.0111, 0.8446, 0.9654], ["Hf", 0.3193, 0.7245, 0.4838], ["O", 0.5891, 0.6478, 0.0103], ["O", 0.8873, 0.6816, 0.4081], ["La", 0.36, 0.4817, 0.885], ["O", 0.5869, 0.2452, 0.5001], ["O", 0.7773, 0.9614, 0.3512], ["O", 0.1675, 0.5993, 0.931], ["Hf", 0.1805, 0.4856, 0.5885], ["O", 0.3182, 0.4301, 0.471], ["Hf", 0.4887, 0.1382, 0.916], ["Hf", 0.7939, 0.5357, 0.3422], ["Hf", 0.3028, 0.1662, 0.119], ["O", 0.1424, 0.4882, 0.2271], ["O", 0.5051, 0.6713, 0.5278], ["Hf", 0.4958, 0.8027, 0.9137], ["O", 0.2591, 0.8064, 0.3118], ["Hf", 0.7628, 0.6116, 0.0673], ["La", 0.6669, 0.7864, 0.4366], ["O", 0.3964, 0.6055, 0.3381], ["O", 0.3546, 0.144, 0.4965], ["O", 0.0806, 0.0748, 0.8682], ["N", 0.2854, 0.2614, 0.2811], ["O", 0.4967, 0.9678, 0.0273], ["Hf", 0.0178, 0.0452, 0.6887], ["N", 0.6676, 0.614, 0.2445], ["La", 0.0734, 0.6931, 0.2529], ["La", 0.6513, 0.5952, 0.7233], ["Hf", 0.7198, 0.1055, 0.4691], ["O", 0.8036, 0.3541, 0.3066], ["O", 0.6587, 0.8285, 0.8231], ["O", 0.9948, 0.525, 0.6407], ["O", 0.4072, 0.0581, 0.2528], ["Hf", 0.3112, 0.4452, 0.2692], ["Hf", 0.4593, 0.2012, 0.3594], ["O", 0.731, 0.1659, 0.6717], ["Hf", 0.8659, 0.7988, 0.8661], ["O", 0.1274, 0.2248, 0.0678], ["N", 0.9017, 0.1255, 0.5041], ["Hf", 0.9613, 0.9832, 0.391], ["O", 0.7967, 0.7259, 0.636], ["O", 0.3858, 0.9064, 0.8106], ["O", 0.5033, 0.2182, 0.0989], ["O", 0.9064, 0.5604, 0.1819], ["La", 0.6835, 0.9915, 0.1341], ["Hf", 0.4945, 0.6431, 0.1716], ["O", 0.6733, 0.084, 0.9135], ["O", 0.9913, 0.3811, 0.9441], ["N", 0.1775, 0.4084, 0.7657], ["O", 0.1688, 0.9311, 0.7023], ["O", 0.1665, 0.1381, 0.615], ["La", 0.8871, 0.3327, 0.5811], ["O", 0.6949, 0.5139, 0.4979], ["Hf", 0.5073, 0.4909, 0.4692], ["Hf", 0.363, 0.894, 0.192], ["O", 0.99, 0.8851, 0.2375], ["O", 0.3749, 0.7559, 0.0608], ["O", 0.2381, 0.9946, 0.0918], ["O", 0.3869, 0.4987, 0.1082], ["N", 0.5172, 0.3835, 0.305], ["O", 0.0139, 0.7217, 0.764], ["O", 0.0823, 0.3556, 0.4754], ["O", 0.8606, 0.9617, 0.7678], ["Hf", 0.5776, 0.2798, 0.6851], ["Hf", 0.9708, 0.7088, 0.5774], ["O", 0.2684, 0.638, 0.6416], ["Hf", 0.0328, 0.5331, 0.8365], ["Hf", 0.6706, 0.0015, 0.74], ["Hf", 0.1207, 0.255, 0.8729], ["N", 0.4927, 0.1074, 0.7284], ["Hf", 0.3291, 0.0177, 0.6505], ["O", 0.3658, 0.8891, 0.5341], ["O", 0.7858, 0.7996, 0.0406], ["O", 0.5288, 0.8215, 0.2482], ["La", 0.7917, 0.2706, 0.9022], ["O", 0.6393, 0.1493, 0.2952], ["O", 0.1294, 0.6502, 0.4634], ["La", 0.1963, 0.805, 0.864], ["O", 0.4944, 0.4415, 0.6487], ["O", 0.5478, 0.3094, 0.8691], ["O", 0.8372, 0.1645, 0.0999], ["O", 0.7337, 0.3954, 0.7286], ["O", 0.7299, 0.416, 0.0601], ["Hf", 0.6473, 0.3133, 0.193], ["O", 0.4524, 0.6534, 0.8177], ["O", 0.0012, 0.8908, 0.5414], ["Hf", 0.1804, 0.2061, 0.4396], ["O", 0.9689, 0.2306, 0.7496], ["O", 0.648, 0.9617, 0.5582], ["La", 0.0208, 0.0225, 0.0773], ["O", 0.085, 0.1043, 0.3229], ["O", 0.3127, 0.2121, 0.93], ["La", 0.9857, 0.3508, 0.1722], ["O", 0.8465, 0.6053, 0.8929]]}, "structure_after_r2scan": {"lattice_angstrom": [[10.832, 0.16, -0.049], [0.16, 11.166, 0.169], [-0.049, 0.169, 10.828]], "sites_fractional": [["O", 0.0168, 0.8304, 0.9589], ["Hf", 0.3261, 0.7229, 0.4841], ["O", 0.5918, 0.6562, 0.0146], ["O", 0.8786, 0.6906, 0.4062], ["La", 0.3628, 0.4842, 0.8732], ["O", 0.5759, 0.2482, 0.5047], ["O", 0.7808, 0.9701, 0.3602], ["O", 0.1725, 0.5925, 0.9197], ["Hf", 0.1808, 0.4835, 0.5787], ["O", 0.3204, 0.4217, 0.4673], ["Hf", 0.4839, 0.1454, 0.9331], ["Hf", 0.7987, 0.5411, 0.3479], ["Hf", 0.2479, 0.1506, 0.1406], ["O", 0.1453, 0.4978, 0.2175], ["O", 0.5116, 0.6634, 0.5205], ["Hf", 0.5005, 0.8049, 0.9137], ["O", 0.2649, 0.8055, 0.3121], ["Hf", 0.7665, 0.6178, 0.0685], ["La", 0.6634, 0.7979, 0.4395], ["O", 0.3937, 0.5982, 0.3369], ["O", 0.3539, 0.1337, 0.4903], ["O", 0.0966, 0.0691, 0.8602], ["N", 0.2781, 0.2672, 0.2795], ["O", 0.4939, 0.9685, 0.0231], ["Hf", 0.0188, 0.0441, 0.6841], ["N", 0.6639, 0.6086, 0.25], ["La", 0.074, 0.7015, 0.2503], ["La", 0.649, 0.5926, 0.7172], ["Hf", 0.7221, 0.1078, 0.4807], ["O", 0.8188, 0.3594, 0.3217], ["O", 0.6612, 0.8333, 0.8223], ["O", 0.9918, 0.5263, 0.6346], ["O", 0.4066, 0.0669, 0.2335], ["Hf", 0.3156, 0.4455, 0.2595], ["Hf", 0.4568, 0.2021, 0.3541], ["O", 0.7285, 0.1668, 0.6712], ["Hf", 0.8652, 0.7921, 0.8577], ["O", 0.0874, 0.2084, 0.061], ["N", 0.9122, 0.1258, 0.5092], ["Hf", 0.9661, 0.9915, 0.3844], ["O", 0.7941, 0.7284, 0.6362], ["O", 0.3846, 0.8992, 0.8032], ["O", 0.5748, 0.2097, 0.087], ["O", 0.9089, 0.5684, 0.189], ["La", 0.6747, 0.0122, 0.1438], ["Hf", 0.4921, 0.6459, 0.1726], ["O", 0.6836, 0.0833, 0.9179], ["O", 0.9898, 0.3851, 0.9382], ["N", 0.1751, 0.4015, 0.7598], ["O", 0.1694, 0.9265, 0.6869], ["O", 0.1708, 0.1427, 0.6232], ["La", 0.884, 0.3348, 0.5836], ["O", 0.7016, 0.5006, 0.5031], ["Hf", 0.5114, 0.4828, 0.4634], ["Hf", 0.3634, 0.8971, 0.1881], ["O", 0.987, 0.8951, 0.2316], ["O", 0.3736, 0.7644, 0.0597], ["O", 0.2129, 0.9793, 0.1032], ["O", 0.3925, 0.5083, 0.1015], ["N", 0.5172, 0.3767, 0.2997], ["O", 0.0151, 0.7175, 0.7567], ["O", 0.0787, 0.3583, 0.4714], ["O", 0.8672, 0.9605, 0.7698], ["Hf", 0.5711, 0.2798, 0.6889], ["Hf", 0.9697, 0.7111, 0.5714], ["O", 0.2735, 0.6259, 0.6387], ["Hf", 0.0341, 0.5305, 0.8295], ["Hf", 0.6694, 0.0075, 0.7498], ["Hf", 0.113, 0.2516, 0.8666], ["N", 0.4903, 0.1086, 0.7431], ["Hf", 0.332, 0.0113, 0.6487], ["O", 0.3757, 0.8807, 0.5362], ["O", 0.7943, 0.7964, 0.0366], ["O", 0.5284, 0.8216, 0.2532], ["La", 0.7803, 0.2767, 0.9157], ["O", 0.6381, 0.1496, 0.3102], ["O", 0.1281, 0.6501, 0.4611], ["La", 0.1996, 0.7962, 0.8547], ["O", 0.4913, 0.4433, 0.6484], ["O", 0.5286, 0.3141, 0.8695], ["O", 0.8284, 0.1755, 0.123], ["O", 0.7265, 0.39, 0.7359], ["O", 0.7447, 0.4228, 0.0695], ["Hf", 0.6697, 0.3126, 0.2026], ["O", 0.459, 0.6582, 0.8189], ["O", 0.002, 0.8873, 0.5294], ["Hf", 0.1787, 0.2086, 0.4442], ["O", 0.9604, 0.2253, 0.7584], ["O", 0.6463, 0.9681, 0.5649], ["La", 0.9938, 0.009, 0.05], ["O", 0.1022, 0.1056, 0.318], ["O", 0.3079, 0.2092, 0.9707], ["La", 0.988, 0.3616, 0.1737], ["O", 0.8452, 0.6047, 0.8908]]}, "run_times": ["r²SCAN and HSE06 on the channel's crystal in our DFT code (8 atoms): 8 s on 16 vCPUs (Intel Xeon).", "melt, quench and vibrations of the glass with PET-MAD, 6 runs (94 atoms): 1,290 to 2,328 s each on 4 vCPUs (AMD EPYC, Intel Xeon).", "r²SCAN relaxation of the glass in our DFT code, 6 runs (94 atoms): 141 to 1,200 s each on 16 vCPUs (AMD EPYC, Intel Xeon).", "levels of the glass in our DFT code, once with HSE06 and twice with dielectric-dependent PBE0, 6 runs (94 atoms): 397 to 1,052 s each on 16 vCPUs (AMD EPYC, Intel Xeon).", "melt and quench of the insulator on the channel with PET-MAD, 10 runs (271 atoms): 1,220 to 4,034 s each on 16 vCPUs (AMD EPYC).", "r²SCAN relaxation of the stack in our DFT code, 10 runs (367 atoms): 271 to 783 s each on 16 vCPUs (AMD EPYC, Intel Xeon)."]}